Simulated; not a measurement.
{"formula": "TaNiTe2", "space_group": "P2_1/c", "property": "orbital make-up of the electronic states", "method": {"name": "r²SCAN+rVV10, with Löwdin's projections of the states", "program": "our DFT code", "known_error": "In our tests on 61 crystals, our DFT code and VASP agreed within 0.05 eV on a centre and 1 point on a share nine times in ten, but another choice of orbitals often changes a share by 10 to 60% of itself, and typically moves a centre by 0.1 eV, or by 0.3 for an early metal's d and 0.7 for a metal's p."}, "notes": ["Our DFT code projects the states on free atoms' orbitals, made orthogonal by Löwdin's method, and our own script averages over energy, so counts and shares are approximate.", "A shell's centre is the mean energy of the middle 80% of its filled states, over all its element's atoms, and its marks are the means around their 10% and 90% points. Its count includes its share of the bonds, so a formally empty shell has one too.", "Energies are from the Fermi level, and states are counted down to −12 eV, or −17 for Ta 5d, Te 5s and Te 5p. A shell may have gaps between its marks, so its centre is a mean and needn't be a level. Weight in a distant band can pull a mark far out, and the centre too.", "Densities of states are of both spins, and are converged to about 5%, except beside narrow peaks and in dips. Those at the Fermi level are averaged over about 0.1 eV, so beside a steep edge they take in its tail.", "The rest of the states lies in shells that aren't named, such as most elements' outer s, or in no orbital, as between the atoms. Most metals' empty p shells aren't projected on, so their neighbours' counts and shares take in part of that weight.", "These states are calculated without spin–orbit coupling, which would split Ta 5d and Te 5p."], "structure": {"cell": {"a": 8.325, "b": 6.244, "c": 7.884, "beta": 117.76}, "sites": [["Ni", "4e", 0.1163, 0.1436, 0.0578], ["Ta", "4e", 0.0078, 0.5076, 0.8001], ["Te", "4e", 0.222, 0.75, 0.1216], ["Te", "4e", 0.3151, 0.2491, 0.9062]], "relaxed_in": "r²SCAN+rVV10", "starting_structure": "a calculated one from the Open Quantum Materials Database"}, "values": {"filled_shells": {"Ni 3d": {"electrons_per_atom": 8.9, "centre_eV": -2.32, "lower_mark_eV": -4.1, "upper_mark_eV": -1.0}, "Ta 5d": {"electrons_per_atom": 4.2, "centre_eV": -2.92, "lower_mark_eV": -7.3, "upper_mark_eV": -0.5}, "Te 5s": {"electrons_per_atom": 1.8, "centre_eV": -11.89, "lower_mark_eV": -13.0, "upper_mark_eV": -6.8}, "Te 5p": {"electrons_per_atom": 4.2, "centre_eV": -3.77, "lower_mark_eV": -6.1, "upper_mark_eV": -1.2}}, "states_at_the_fermi_level_per_eV_per_atom": 0.4, "mean_states_per_eV_per_atom_in_ranges_from_the_fermi_level": {"−1.5 to 0 eV": 0.76, "−0.3 to 0 eV": 0.56, "0 to 0.3 eV": 0.35, "0 to 1.5 eV": 0.42}, "shares_at_the_fermi_level_percent": {"Ta 5d": 52, "Ni 3d": 23, "Te 5p": 20, "Te 5s": 1, "the rest": 5}, "states_at_the_fermi_level_per_eV_per_atom_of_its_element": {"Ni 3d": 0.36, "Ta 5d": 0.82, "Te 5s": 0.007, "Te 5p": 0.16}}, "ground_state": {"method": "r²SCAN+rVV10", "program": "our DFT code", "energy_above_hull_meV_per_atom": 0, "magnetic_order": "none"}, "notes_on_the_results": {"notes": ["Within 1.5 eV of the Fermi level the density of states, per eV and atom and averaged over about 0.1 eV, is highest (1.40) at −1.45 eV. Within 1.5 eV of the Fermi level it is lowest (0.31) at +0.10 eV."]}, "run_times": {"this_property": ["Our DFT code, r²SCAN+rVV10 single point with density of states (16 atoms, 150 k-points, 990-point k-mesh for the density of states): 3.2 min on 16 vCPUs (Intel Xeon)."]}}